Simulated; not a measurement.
{"formula": "Cu0.492Pt0.508", "space_group": "Fm-3m", "property": "random alloy", "of": {"alloy": "Cu1-xPtx", "x": 0.508}, "method": {"name": "r²SCAN on a special quasirandom cell of 63 atoms, at 0 K and without the entropy of mixing", "program": "The DFT code, and icet 4.0 for the arrangement", "known_error": "In our tests on six alloys of two metals, the mixing energy missed the measured or fitted one by 17 meV per atom on average, and by 48 in Cu–Au."}, "notes": ["Neither end member was found to have moments, and the cell was calculated without spin.", "The distances are means over each shared site's 12 nearest atoms.", "The formation energy is relative to fcc Pt and fcc Cu.", "Our list of phases has no other structure of this formula, so none was compared."], "structure": {"cell": {"a": 3.79}, "sites": [[{"Cu": 0.492, "Pt": 0.508}, "4a", 0, 0, 0]], "relaxed_in": "r²SCAN", "starting_structure": "one between the relaxed Cu and Pt, both begun in the structure of Cu, which is a measured one from the Crystallography Open Database"}, "values": {"mixing_energy_meV_per_atom": -122.9, "interaction_parameter_eV_per_shared_site": -0.492, "formation_energy_eV_per_atom": -0.123, "density_g_per_cm3": 15.91, "volume_Å3_per_atom": 13.61, "volume_above_vegards_law_percent": 2.3, "mean_nearest_neighbour_distances_Å": {"Cu–Cu": 2.65, "Cu–Pt": 2.67, "Pt–Pt": 2.73}}, "ground_state": {"method": "r²SCAN", "program": "dft", "energy_above_hull_meV_per_atom": 61}, "notes_on_the_results": {"notes": ["Among measured and predicted phases the hull is of PtCu (R-3m) and Pt3Cu (Cmmm), and lies 184 meV per atom below the end members in this structure, from which the mixing energy is taken.", "The mixing energy takes the end members on the cell's own k-points, and would be −122.7 meV per atom with them on their usual meshes. In our tests on small cells of metals, the k-points left errors of up to 4 meV per atom in the mixing energy.", "The structure is the supercell's average, in Cu's symmetry, and the atoms lie up to 0.16 Å from its sites. A learned potential took the relaxation's first steps, and DFT finished it."]}, "run_times": {"this_property": ["r²SCAN single point, 12 runs: from 1 s (1 atom, 9×9×9 k-mesh, spin-polarised) to 18 s (2 atoms, 1,728 k-points, spin-polarised, light settings) on 4 vCPUs, summing to 81 s.", "r²SCAN single point (63 atoms, 120 k-points): 69 min on 16 vCPUs (Intel Xeon).", "r²SCAN relaxation, 6 runs (1 atom): from 2 s (13×13×13 k-mesh, 2 steps) to 6 s (24×24×24 k-mesh, 4 steps) on 4 vCPUs (Intel Xeon), summing to 26 s.", "r²SCAN relaxation (63 atoms, 60 k-points, 5 steps): 34 min on 16 vCPUs (AMD EPYC).", "r²SCAN single point with band energies, 2 runs (1 atom): 2 s (16×16×16 k-mesh, bands at 515 k-points) and 2 s (14×14×14 k-mesh, bands at 376 k-points) on 4 vCPUs (Intel Xeon).", "The learned potential PET-MAD, first guess at the structure, which DFT may not use (1 atom): 13 s on 4 vCPUs (AMD EPYC).", "The learned potential PET-MAD, relaxations of the shaken end members, with the choice of their supercell (63 atoms): 49 s on 4 vCPUs (AMD EPYC).", "icet and the learned potential PET-MAD, search for a special quasirandom structure, and its relaxation to start DFT from (63 atoms): 37 s on 4 vCPUs (AMD EPYC).", "Together these used 28 vCPU-hours.", "Its runs, timed or not, include those on its pure end members."]}}